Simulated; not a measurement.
{"formula": "ZrVO4", "space_group": "I4_1/a", "property": "phonon spectrum", "method": {"name": "harmonic phonons by finite displacements in r²SCAN+U", "program": "Our DFT code for the forces and phonopy 4.13 for the interpolation, with our own scripts for the force constants and sums", "known_error": "In our tests of r²SCAN, 11 of 136 crystals with a measured structure had an imaginary mode, and in 7 crystals whose lowest mode was at 20i to 73i cm⁻¹, VASP's lay within 9 cm⁻¹ of it."}, "notes": ["The force constants are from frozen waves at 4 distinct wavevectors, on a superlattice that is at least 9 Å across.", "The LO–TO splitting is from Born charges and ε∞ found by perturbation theory in our DFT code with PBEsol+U, on the crystal as relaxed in PBEsol+U, with a U of 2.4 eV on V, so the longitudinal modes and the highest frequency are less sure than the rest.", "The optical frequencies at Γ are without the shift of the longitudinal modes.", "The zone's boundary is listed only where a wave doubles the cell.", "The dispersion's lines are in the reciprocal axes of the conventional cell, and run from Γ up to the wave that doubles the primitive cell. A point with * is interpolated, which is least sure for the lowest branches, and can make a real mode imaginary. At ζ = 0 the longitudinal modes have their shift for that direction. On a superlattice under 10 Å across, a low mode with * can be off by half or more, as one was in our test of HfVGe. A mode with * that lies below the lowest calculated one may be the interpolation's own error.", "A negative frequency is an imaginary one.", "Wavevectors q are in the reciprocal axes of the conventional cell.", "The remaining notes are on the crystal's structure and ground state.", "r²SCAN+U can choose the wrong magnetic order, or give one to a crystal that really has none.", "A U can give moments to a compound with one d electron that really has none, as it does the metal SrVO₃, and VO₂, whose ions really pair."], "caution": "Some of these results are doubtful; see the notes after them.", "values": {"has_imaginary_modes": true, "most_imaginary_frequency_cm-1": -73, "most_imaginary_at": "q = (1/2, 0, 1/2)", "highest_frequency_cm-1": 834, "optical_frequencies_at_gamma_cm-1": [77, 101, 166, 166, 169, 169, 238, 242, 245, 245, 266, 277, 277, 319, 337, 361, 388, 388, 407, 407, 439, 459, 459, 517, 563, 610, 610, 618, 671, 708, 708, 726, 783], "highest_longitudinal_frequency_at_gamma_cm-1": 806, "frequencies_at_zone_boundary_cm-1": {"q = (1/2, 0, 1/2)": [-73, 15, 128, 162, 181, 196, 201, 203, 220, 228, 234, 243, 252, 254, 275, 282, 301, 338, 344, 372, 388, 412, 446, 466, 482, 483, 507, 546, 554, 589, 645, 686, 736, 750, 772, 831], "q = (0, 0, 1)": [67, 67, 108, 108, 118, 118, 167, 167, 204, 204, 209, 209, 268, 268, 269, 269, 323, 323, 365, 365, 425, 425, 465, 465, 474, 474, 544, 544, 617, 617, 700, 700, 711, 711, 761, 761], "q = (1/2, 1/2, 0)": [114, 114, 140, 140, 161, 161, 175, 175, 213, 213, 236, 236, 271, 271, 280, 280, 326, 326, 375, 375, 413, 413, 433, 433, 489, 489, 518, 518, 599, 599, 638, 638, 760, 760, 775, 775]}, "dispersion_cm-1": {"(ζ, 0, 0)": {"ζ = 0": [0, 0, 0, 77, 101, 166, 169, 169, 193, 238, 242, 245, 245, 266, 277, 309, 319, 337, 361, 388, 388, 407, 439, 459, 459, 466, 517, 563, 610, 618, 671, 708, 708, 726, 783, 806], "ζ = 5/12*": [-81, 11, 88, 167, 184, 185, 206, 216, 225, 226, 233, 245, 245, 247, 279, 279, 296, 327, 361, 372, 380, 436, 446, 454, 477, 480, 499, 556, 564, 589, 647, 680, 737, 752, 770, 834], "ζ = 1/2*": [-78, -5, 105, 169, 182, 186, 198, 213, 230, 235, 237, 239, 247, 248, 276, 283, 294, 332, 352, 372, 383, 444, 445, 457, 480, 485, 495, 547, 556, 590, 645, 682, 739, 748, 773, 831], "ζ = 1": [67, 67, 108, 108, 118, 118, 167, 167, 204, 204, 209, 209, 268, 268, 269, 269, 323, 323, 365, 365, 425, 425, 465, 465, 474, 474, 544, 544, 617, 617, 700, 700, 711, 711, 761, 761]}, "(ζ, ζ, 0)": {"ζ = 0": [0, 0, 0, 77, 101, 166, 169, 169, 193, 238, 242, 245, 245, 266, 277, 309, 319, 337, 361, 388, 388, 407, 439, 459, 459, 466, 517, 563, 610, 618, 671, 708, 708, 726, 783, 806], "ζ = 1/24*": [-2, 12, 21, 75, 107, 166, 169, 171, 195, 238, 241, 244, 246, 265, 279, 308, 317, 336, 360, 388, 388, 407, 440, 459, 460, 467, 516, 564, 610, 615, 671, 703, 709, 731, 780, 809], "ζ = 1/4*": [57, 69, 86, 107, 164, 180, 190, 212, 213, 221, 229, 238, 260, 275, 281, 284, 312, 318, 364, 368, 379, 415, 446, 461, 472, 481, 501, 549, 605, 607, 654, 656, 722, 760, 768, 821], "ζ = 1/2": [114, 114, 140, 140, 161, 161, 175, 175, 213, 213, 236, 236, 271, 271, 280, 280, 326, 326, 375, 375, 413, 413, 433, 433, 489, 489, 518, 518, 599, 599, 638, 638, 760, 760, 775, 775]}, "(0, 0, ζ)": {"ζ = 0": [0, 0, 0, 101, 122, 166, 166, 169, 169, 238, 242, 245, 245, 277, 277, 319, 320, 337, 361, 388, 388, 407, 407, 459, 459, 517, 529, 610, 610, 618, 671, 697, 708, 708, 726, 783], "ζ = 1/2*": [43, 43, 107, 110, 128, 134, 134, 181, 181, 220, 220, 236, 248, 276, 276, 311, 321, 324, 368, 368, 396, 423, 423, 466, 466, 505, 530, 586, 614, 614, 689, 699, 710, 710, 737, 778], "ζ = 1": [67, 67, 108, 108, 118, 118, 167, 167, 204, 204, 209, 209, 268, 268, 269, 269, 323, 323, 365, 365, 425, 425, 465, 465, 474, 474, 544, 544, 617, 617, 700, 700, 711, 711, 761, 761]}}, "density_of_states": {"bin_width_cm-1": 50, "percent_of_modes": [1, 3, 5, 10, 13, 10, 6, 7, 6, 9, 4, 4, 4, 3, 4, 6, 2], "percent_imaginary": 1.1}, "mean_frequency_cm-1": null, "zero_point_energy_meV_per_atom": null, "vibrational_entropy_J_per_K_mol_atoms": null, "isochoric_heat_capacity_J_per_K_mol_atoms": null}, "structure": {"origin_choice": 2, "cell": {"a": 4.93, "c": 10.532}, "sites": [["Zr", "4a", 0, 0.25, 0.125], ["V", "4b", 0, 0.25, 0.625], ["O", "16f", 0.1773, 0.0194, 0.2927]], "relaxed_in": "r²SCAN+U (U = 1 eV on V)", "starting_structure": "a calculated one from the Alexandria database"}, "ground_state": {"method": "r²SCAN+U", "program": "our DFT code", "energy_above_hull_meV_per_atom": 29, "magnetic_order": "ferromagnetic", "kind_of_order_is_decided_in_this_method": false}, "notes_on_the_results": {"notes": ["There are imaginary modes at 1 of the 4 wavevectors that were calculated. The lowest calculated mode is 73i cm⁻¹ at q = (1/2, 0, 1/2). It has 40% of its kinetic energy on O, 35% on V and 25% on Zr. O moves furthest. So the crystal would distort at 0 K, unless zero-point motion prevents it. Heat can make such a structure stable, which harmonic phonons can't show.", "The sums over the modes don't count as values, since they need every mode to be real. With every imaginary mode, which is 1.1% of all, taken as a real one of the same size, the sums over the zone give a mean frequency of 382 cm⁻¹, a zero-point energy of 71.0 meV per atom, and at 298 K an entropy of 18.2 and a heat capacity of 18.5 J/(K·mol of atoms).", "The forces are those of its calculated ferromagnetic order at 0 K.", "The remaining notes are on the crystal's structure and ground state.", "Another structure of this formula, one from Alexandria in space group P2/c, lies 23 meV per atom below the crystal.", "The magnetic order is undecided, since the lowest states are too close to rank with confidence.", "The gap depends on the order: in r²SCAN+U and on the same k-points, another state, with opposed spins and no net moment, has a gap that is 0.26 eV wider."]}, "run_times": {"this_property": ["Our DFT code, r²SCAN+U single point, 43 runs (spin-polarised): from 8 s (12 atoms, 512 k-points) to 2.1 min (24 atoms, 256 k-points) on 16 vCPUs (AMD EPYC), summing to 58 min.", "Our DFT code, PBEsol+U single point, 5 runs (12 atoms, spin-polarised): from 5 s (36 k-points, light settings) to 12 s (288 k-points) on 4 vCPUs (AMD EPYC), summing to 38 s.", "Our DFT code, PBEsol+U search for the lowest filling of the orbitals, 2 runs (12 atoms, 3×3×3 k-mesh, spin-polarised, light settings): 4 to 17 s each on 4 vCPUs (AMD EPYC).", "Our DFT code, PBEsol+U relaxation (12 atoms, 144 k-points, spin-polarised, 6 steps): 9 s on 16 vCPUs (AMD EPYC).", "Our DFT code, PBEsol+U single point with band energies (12 atoms, 288 k-points, bands at 144 k-points, spin-polarised): 14 s on 16 vCPUs (AMD EPYC).", "Our DFT code, PBEsol+U single point with band energies (12 atoms, 288 k-points, bands at 3 k-points, spin-polarised): 12 s on 4 vCPUs (AMD EPYC).", "Our DFT code, PBEsol+U DFPT permittivity and Born charges with their ground state (12 atoms, 288 k-points, further k-points of its own for the field's response, spin-polarised): 36 s on 16 vCPUs (AMD EPYC).", "phonopy, phonon spectrum and thermal properties from given force constants (12 atoms): 8 s on 4 vCPUs (AMD EPYC).", "phonopy, phonon density of states from given force constants (12 atoms): 5 s on 4 vCPUs (AMD EPYC).", "phonopy, phonon dispersion from given force constants (12 atoms): 1 s on 4 vCPUs (AMD EPYC).", "Together these used 16 vCPU-hours."]}}